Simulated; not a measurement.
{"formula": "Sr6NiAu2", "space_group": "R-3", "property": "plasma frequency and Fermi velocity", "method": {"name": "r²SCAN", "program": "The DFT code and BoltzTraP2 26.3.1", "known_error": "In our tests on 28 metals, its plasma frequencies missed the measured ones by 13% in the median and were mostly too high, most of all in the magnets Fe and FeSn, at 1.7 and 2.6 times the measured."}, "notes": ["BoltzTraP2 interpolated the bands from 825 irreducible k-points. The sums over the Fermi surface are at 300 K, without spin–orbit coupling. The plasma frequency is Drude's, unscreened. All electrons are taken to have one mean free path λ, which isn't calculated. Correlations that make electrons heavier are left out.", "These are the figures of the magnetic order that is given, and can change much with that order."], "caution": "The crystal's structure or ground state is in some doubt; see the notes after the results.", "values": {"plasma_frequency_eV": 2.16, "rms_fermi_velocity_1e5_m_per_s": 3.52, "resistivity_times_mean_free_path_1e-16_ohm_m2": 39.0, "lowest_plasma_frequency_eV": 2.1, "highest_plasma_frequency_eV": 2.27, "resistivity_times_mean_free_path_along_best_axis_1e-16_ohm_m2": 35.9, "resistivity_times_mean_free_path_along_worst_axis_1e-16_ohm_m2": 40.7, "spin_polarisation_of_current_percent": 2}, "structure": {"cell": {"a": 7.636, "c": 21.524}, "sites": [["Sr", "18f", -0.0028, 0.3177, 0.0816], ["Ni", "3a", 0, 0, 0], ["Au", "6c", 0, 0, 0.1708]], "relaxed_in": "r²SCAN", "starting_structure": "a calculated one from the Alexandria database"}, "ground_state": {"method": "r²SCAN", "program": "dft", "energy_above_hull_meV_per_atom": 87, "magnetic_order": "ferromagnetic", "kind_of_order_is_decided_in_this_method": false}, "notes_on_the_results": {"notes": ["The plasma frequency is 2.10 eV in the ab plane and 2.27 along c, with a root mean square of 2.16.", "The resistivity times λ is 40.7 × 10⁻¹⁶ Ω m² in the ab plane and 35.9 along c, with a harmonic mean of 39.0.", "The mean plasma frequency is 1.54 eV for the majority spin and 1.51 eV for the minority spin, which add in squares. In these sums the two spins have 0.30 and 0.28 states per eV and atom, with root-mean-square velocities of 3.47 and 3.56 × 10⁵ m/s. With one relaxation time, the current's spin polarisation is 2%, in favour of the majority spin.", "The remaining notes are on the crystal's structure and ground state.", "The magnetic order is undecided, since no order with opposed spins was tried. DFT often gives a metal weak moments that the real one lacks, so this one's may not be real."]}, "run_times": {"this_property": ["r²SCAN single point with band energies, 8 runs (9 atoms, 320 k-points, spin-polarised): from 50 s (bands at 40 k-points) to 2.1 min (bands at 412 k-points) on 16 vCPUs (Intel Xeon), summing to 11 min.", "BoltzTraP2, band interpolation and Boltzmann transport, 4 runs (9 atoms, 10 bands): from 3 s (40 irreducible k-points) to 6 s (825 irreducible k-points) on 4 vCPUs (Intel Xeon), summing to 16 s.", "Together these used 3.0 vCPU-hours."]}}